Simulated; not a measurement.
{"formula": "HfTe2", "space_group": "P-3m1", "property": "sound speeds, the Debye temperature, and rough estimates of the thermal conductivity", "method": {"name": "Christoffel's equation for sound, starting from the crystal as relaxed in LDA", "program": "dft", "run_in": "LDA", "by_quantity": ["Debye temperature, longitudinal speed of sound, transverse speed of sound: LDA, from the elastic constants"], "in_general": "The elastic constants, from strained cells in the ground state's own method, give the speeds and the Debye temperature. Cahill's model gives the conductivity of a glass, and Slack's formula a rough one for the crystal, with no scattering calculated and the anharmonicity guessed from Poisson's ratio. In our test on 51 measured crystals, with r²SCAN's elastic constants, Slack's was typically off by a factor of 2.6, either way. The ground state's own program gives the stresses. Our own scripts fit the elastic constants to them, and apply the published formulas.", "caveats": ["LDA has no long-range dispersion forces, so any speed that rests on contacts between neutral layers, chains or molecules is unsure."]}, "notes": ["LDA has no long-range dispersion forces, so any speed that rests on contacts between neutral layers, chains or molecules is unsure."], "values": {"longitudinal_sound_speed_of_a_polycrystal_in_km/s": 2.81, "shear_sound_speed_of_a_polycrystal_in_km/s": 1.72, "Debye_mean_of_the_sound_speeds_in_km/s": 1.87, "highest_sound_speed_in_any_direction_in_km/s": 3.15, "lowest_sound_speed_in_any_direction_in_km/s": 1.46, "acoustic_impedance_of_a_polycrystal_in_MRayl": 24.4, "Debye_temperature_from_the_elastic_constants_in_K": 184, "least_lattice_thermal_conductivity_at_300_K_by_Cahill's_model_in_W/(m_K)": 0.37, "lattice_thermal_conductivity_at_300_K_by_Slack's_formula_in_W/(m_K)": null}, "structure": {"cell": {"a": 3.836, "c": 6.51}, "sites": [["Hf", "1a", 0, 0, 0], ["Te", "2d", "1/3", "2/3", 0.2723]], "relaxed_in": "LDA", "starting_structure": "a calculated one from the Materials Project"}, "notes_on_the_results": {"notes": ["Sound, from the elastic constants by the DFT code's LDA: in a polycrystal 2.81 km/s lengthwise and 1.72 in shear, from a bulk modulus of 34.5 GPa, a shear modulus of 25.5 GPa and a density of 8.68 g/cm³. Its acoustic impedance is 24.4 MRayl.", "The three waves' speeds in km/s are 3.09, 2.05 and 1.46 along a; 2.50, 1.58 and 1.58 along c. Over all directions they range from 1.46 to 3.15.", "Debye temperature: 184 K, from a mean speed of 1.87 km/s, which is over the single crystal's directions and weights the slowest waves most.", "Cahill's model gives 0.37 W/(m K) at 300 K for the conductivity that its lattice would have as a glass, which is roughly the least that it could have.", "In LDA it is a metal, whose electrons carry and scatter heat, so Slack's estimate is left out."]}, "run_times": {"this_calculation": ["LDA relaxation in a fixed cell for the elastic constants, 4 runs (3 atoms, 4,332 k-points): from 41 s to 2.6 min (both of those: 4 steps) on 16 vCPUs, summing to 4.8 min."]}}